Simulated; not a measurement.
{"step": "cyclo[C(CH)CCHCHCH]* → cyclo[C(CH)CCCHCH]* + H*", "face": "Ni₂Al₃(10-11)", "about": "Part of a network of reactions for the thermal atomic layer deposition of Ni2Al3 on itself. The slab was cut from the crystal at rev-vdW-DF2's lattice (a = 4.023, c = 4.895 Å), and is 8.5 Å thick, with its lowest 56% of atoms held and Al outermost. In rev-vdW-DF2 it had the lowest surface energy of 27 endings of 9 low-index faces that aren't polar, each in its smallest cell, at chemical potentials midway between those of the film's equilibria with its two neighbouring solids. In rev-vdW-DF2's tests of this slab with Cl, CO and an adatom, a finer k-mesh than the energies' moved an energy of adsorption by up to 0.01 eV (0.9%), a wider cell (where the site was the same) by 0.01 eV (0.9%), and more held layers by 0.04 eV (2.9%), where the percentages are of those energies' mean size.", "method": "Plane-wave PAW DFT in our DFT code. rev-vdW-DF2 made the structures and vibrations, from starts that learned potentials proposed, and r²SCAN+rVV10, optB88-vdW and RPBE are single points on those structures. optB88-vdW is close kin to rev-vdW-DF2, so their agreement shows little, and RPBE has no dispersion, so it binds large fragments too weakly. A star marks what is adsorbed. Each fragment is alone in its cell on a clean face, where a film that grows is crowded and rough. Energies are electronic, with no zero-point energy unless they say so. The slab is Al60Ni30, with its lowest 50 atoms held, in a cell of 1.21 nm² by 27.5 Å, with a dipole correction. Its k-mesh is 2×2 shifted for structures and 3×3 for energies, which are extrapolated from a Gaussian smearing of 0.2 eV. Each energy had a search for lower electronic states. rev-vdW-DF2's also tested for a magnet, and the other methods have spin only where it found one. Wavenumbers are with the slab held still, so by the reduced mass the stretch of a bond to one of its atoms is too low, by up to about half where that atom is much the lighter. Reactants and products are each at their lowest found, and apart, from runs that aren't among those timed here. Atoms count as bonded within 1.22 times the sum of their covalent radii plus 0.1 Å, and hollows of different stacking aren't told apart.", "search": "The learned potential PET-MAD began 18 scans and 40 guesses with the bonds half made, and refined the lowest, which it also tried at 24 other places. Another learned potential climbed from 32 copies of the lowest tops. DFT tried 4 of the lowest paths, and a lower one may exist. Moves between sites and conformers are taken to be faster than the step. One calculator jumped between all these structures, which is the likely cause of any warning on its trajectory's energy.", "known_errors": ["Against 15 barriers of small molecules on Ru, Rh, Ir and NiAl, derived from measurements (three are those of functionals that match molecular beams, one of them RPBE), the mean absolute error was 0.41 eV (46% of the mean size) in rev-vdW-DF2, 0.50 (55%) in r²SCAN+rVV10, 0.35 (39%) in optB88-vdW and 0.16 (18%) in RPBE. On average rev-vdW-DF2 put the 7 from the gas 0.56 eV (77%) too low, the 5 splittings on the surface 0.29 eV (31%) too low and the 3 recombinations 0.28 eV (22%) too high. In rev-vdW-DF2, 29 differences between them of over 0.2 eV (0.87 on average) were 58% off, and 86% had the right sign. So rev-vdW-DF2 missed our pass mark (0.2 eV and 25%, with differences under 50% off and 85% right in sign). RPBE met it. Trends between faces are barely tested. No measured case had a halogen, a precursor or a large ligand, or was on Mo or a silicide.", "A random 162 steps were searched again on PET-MAD alone, about three times as hard and from another seed. In rev-vdW-DF2 its top was over 0.1 eV lower (about 14% of a typical barrier) in 24, and that much higher in 11. Only 10 of the lower ones were converged saddles that lead to the products, and those were at most 0.5 eV lower.", "As a test of the program alone, VASP made r²SCAN+rVV10 single points on the same structures for 1099 steps of smaller fragments without spin. Its barriers differed from our DFT code's by a mean 0.004 eV (0.6% of their mean size), and by at most 0.03."], "outcome": "The top is a saddle that was converged on DFT's forces, with a negative curvature along its mode. DFT relaxations from its two sides gave the structures before and after it. Those could stop at 0.05 eV/Å, so either may be a shelf and no true minimum.", "top_above_the_reactants_eV": {"rev-vdW-DF2": 1.27, "r²SCAN+rVV10": 1.41, "optB88-vdW": 1.28, "RPBE": 1.36, "range": "0.14 eV, 11% of their mean size (0.14 eV without RPBE)"}, "reaction_energy_eV": {"rev-vdW-DF2": 0.02, "r²SCAN+rVV10": 0.04, "optB88-vdW": 0.0, "RPBE": 0.13, "range": "0.13 eV, of values near zero (0.04 eV without RPBE)", "signs": "too near zero to tell"}, "rates": {"about": "By transition-state theory, at kT/h over the highest in free energy of the top and the two sides, with no tunnelling, diffusion or count of equivalent paths. Where two fragments meet, a constant is per site, and is to be multiplied by both coverages. The adsorbate's atoms vibrate harmonically on a rigid slab, with imaginary modes and those under 50 cm⁻¹ raised to that, which understates the entropy of what is loosely bound.", "°C": [200, 300, 400], "forward": {"rev-vdW-DF2_zero_point_change_to_the_top_eV": -0.19, "rev-vdW-DF2_prefactor_over_the_top_at_300_°C_per_s": "4.3e+12", "log10_rate_constant_per_s": {"rev-vdW-DF2": [1.0, 3.1, 4.6], "r²SCAN+rVV10": [-0.4, 1.9, 3.6], "optB88-vdW": [1.0, 3.1, 4.6], "RPBE": [0.1, 2.3, 3.9], "range": [1.4, 1.2, 1.0], "range_without_RPBE": [1.4, 1.2, 1.0]}}, "backward": {"rev-vdW-DF2_zero_point_change_to_the_top_eV": -0.05, "rev-vdW-DF2_prefactor_over_the_top_at_300_°C_per_s": "8.3e+12", "log10_rate_constant_per_s": {"rev-vdW-DF2": [0.1, 2.3, 3.9], "r²SCAN+rVV10": [-1.2, 1.3, 3.0], "optB88-vdW": [-0.3, 2.1, 3.7], "RPBE": [0.2, 2.5, 4.1], "range": [1.4, 1.2, 1.1], "range_without_RPBE": [1.3, 1.0, 0.9]}}}, "in_rev-vdW-DF2": {"apart": {"cyclo[C(CH)CCHCHCH]*": "C to 2 Al (×2)", "cyclo[C(CH)CCCHCH]*": "C to 2 Al (×3)", "H*": "H to 1 Al"}, "along_the_path": {"before": {"eV_against_the_top_on_the_structures_mesh": -1.2, "parting_C5–H6_Å": 1.1, "bonded": "C to 2 Al (×2); C to 1 Al (×2)"}, "top": {"eV_against_the_top_on_the_structures_mesh": 0.0, "parting_C5–H6_Å": 1.73, "bonded": "C to 2 Al (×2); C to 1 Al; H to 1 Al"}, "after": {"eV_against_the_top_on_the_structures_mesh": -0.39, "parting_C5–H6_Å": 2.95, "bonded": "C to 2 Al (×2); C to 1 Al; H to 1 Al"}}, "at_the_top": {"bonds_to_the_slab_Å": {"C1–Al(s)": [2.09, 2.16], "C4–Al(s)": [1.95, 1.99], "C5–Al(s)": [2.05], "H6–Al(s)": [1.72]}, "own_bonds_Å": {"C1–C3": 1.46, "C3–C4": 1.47, "C4–C5": 1.47, "C5–C7": 1.44, "C3–C9": 1.43, "C7–C9": 1.4}, "bader_charge_e": -3.49, "bader_charges_e": {"C1": -1.09, "C3": -0.06, "C4": -1.21, "C5": -0.63, "C7": -0.04, "C9": -0.05}, "work_function_eV": {"clean": 3.87, "with_it": 4.05}, "largest_move_of_a_slab_atom_Å": 0.59, "wavenumbers_cm-1": "933i 81 166 237 281 282 329 412 544 577 633 659 718 755 785 837 872 950 1040 1046 1072 1132 1201 1217 1254 1359 1374 2959 3085 3102", "structure_Å": "C1 0.00 0.00 1.81; H2 -0.64 -0.09 2.71; C3 1.32 0.53 2.12; C4 2.41 0.72 1.15; C5 3.53 1.44 1.78; H6 4.73 0.19 1.72; C7 3.10 1.64 3.14; H8 3.67 2.17 3.90; C9 1.83 1.10 3.34; H10 1.27 1.15 4.27; Al(s) -0.23 -1.44 0.31; Al(s) -0.93 1.10 0.21; Al(s) 1.56 1.89 -0.23; Al(s) 2.53 -0.75 -0.13; Al(s) 4.43 2.45 0.25; Al(s) 5.31 -0.33 0.19"}}, "run_times": ["a search for a fragment's poses with the learned potential PET-MAD (100 atoms): 1,118 s on 16 vCPUs (AMD EPYC).", "a search for a step's saddles with the learned potential PET-MAD (100 atoms): 1,699 s on 16 vCPUs (Intel Xeon).", "rev-vdW-DF2 search for a saddle and its ends in our DFT code, with the learned potential PET-MAD choosing the steps, 2 runs (100 atoms): 1,136 to 6,123 s each on 16 vCPUs (Intel Xeon).", "rev-vdW-DF2 relaxation of a slab in our DFT code (90 atoms): 31 s on 16 vCPUs (AMD EPYC).", "rev-vdW-DF2 single point on a slab in our DFT code, with a search for lower electronic states, 3 runs (90 to 100 atoms): 22 to 587 s each on 16 vCPUs (AMD EPYC, Intel Xeon).", "r²SCAN+rVV10 single point on a slab in our DFT code, with a search for lower electronic states, 2 runs (90 to 100 atoms): 135 to 209 s each on 16 vCPUs (AMD EPYC, Intel Xeon).", "optB88-vdW single point on a slab in our DFT code, with a search for lower electronic states, 2 runs (90 to 100 atoms): 94 to 123 s each on 16 vCPUs (Intel Xeon).", "RPBE single point on a slab in our DFT code, with a search for lower electronic states, 2 runs (90 to 100 atoms): 125 to 205 s each on 16 vCPUs (Intel Xeon).", "searches for saddles and their ends with a learned potential, and not DFT (100 atoms): 7 s on one shared H100.", "rev-vdW-DF2 force constants of an adsorbate by finite differences in our DFT code, 2 runs (100 atoms): 523 to 751 s each on 16 vCPUs (AMD EPYC, Intel Xeon)."]}